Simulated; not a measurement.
{"material": "amorphous La₅₁Nb₄₉ oxide", "nominal_atomic_percent": {"La": 17.06, "Nb": 16.39, "O": 66.56}, "how_its_cells_were_made": "The learned potential PET-MAD-S 1.6 cooled 6 melts of about 102 atoms (starting temperature 3600 to 4300 K) at 80 to 94 K/ps, with its pressure corrected to DFT's, to 45% of their starting temperature, and then to 300 K in a few ps. VASP, in r²SCAN+rVV10 without spin, then relaxed each glass's atoms and volume at 0 K. Springs kept the hot anions from pairing. So fast a quench leaves more disorder than a real glass has, and the composition may really crystallise or unmix.", "cell": "Number 1 of 6. One cell's values scatter about the glass's.", "atoms_in_the_cell": {"La": 17, "Nb": 17, "O": 68}, "structure": {"method": "A learned potential's quench, last relaxed in r²SCAN+rVV10 by our DFT code.", "cubic_cell_side_angstrom": 11.451, "positions_angstrom": {"La": [[6.98, 8.45, 2.22], [9.62, 5.48, 7.71], [10.32, 6.78, 0.03], [5.88, 1.02, 0.6], [6.95, 9.22, 6.13], [4.56, 0.89, 8.39], [8.29, 4.0, 1.75], [7.28, 2.3, 5.44], [0.73, 1.0, 7.73], [0.34, 1.68, 3.57], [10.47, 1.1, 11.3], [3.88, 5.73, 7.53], [1.75, 6.03, 2.52], [0.83, 8.02, 6.05], [1.53, 9.59, 9.96], [3.63, 10.56, 3.06], [4.26, 4.83, 11.19]], "Nb": [[0.98, 4.37, 10.17], [3.61, 2.34, 5.45], [9.96, 8.98, 8.44], [5.32, 4.67, 2.84], [9.9, 7.11, 3.43], [7.14, 6.72, 10.17], [7.33, 3.11, 9.51], [1.01, 4.51, 5.52], [3.69, 9.25, 7.43], [8.45, 0.48, 2.7], [7.04, 5.54, 5.55], [9.95, 10.67, 4.92], [11.41, 9.62, 2.09], [4.1, 7.65, 4.64], [4.34, 8.81, 11.43], [8.12, 0.26, 8.4], [2.49, 1.29, 0.17]], "O": [[8.56, 4.46, 5.87], [5.47, 6.1, 9.49], [1.39, 10.38, 2.9], [8.01, 5.91, 0.16], [6.89, 1.44, 3.0], [8.09, 10.31, 3.86], [5.89, 3.57, 1.33], [9.58, 2.03, 2.1], [10.29, 7.63, 7.24], [3.69, 1.04, 1.66], [8.26, 2.69, 11.08], [8.04, 2.39, 7.92], [2.42, 7.88, 7.94], [0.38, 7.77, 1.77], [1.04, 4.01, 3.66], [5.3, 6.12, 4.51], [0.82, 5.13, 0.43], [7.11, 4.27, 3.79], [3.06, 9.26, 5.55], [9.93, 5.66, 2.23], [2.57, 6.55, 5.16], [5.92, 4.49, 6.59], [3.65, 7.14, 0.25], [8.09, 11.34, 0.99], [2.8, 4.13, 6.01], [5.49, 3.11, 9.75], [10.36, 11.11, 2.86], [5.32, 10.22, 7.51], [8.21, 7.04, 4.15], [2.56, 5.0, 9.36], [9.33, 9.81, 6.42], [4.85, 7.74, 6.64], [7.46, 0.18, 6.68], [6.38, 8.14, 11.2], [2.65, 10.76, 7.94], [0.13, 2.78, 9.69], [0.06, 9.95, 7.98], [4.6, 3.37, 4.2], [10.74, 8.91, 4.16], [11.01, 5.48, 9.62], [4.05, 9.11, 9.62], [2.64, 1.18, 4.41], [9.89, 0.56, 8.93], [7.81, 4.87, 9.22], [7.54, 6.87, 6.73], [8.2, 9.82, 8.7], [3.33, 7.99, 3.0], [8.68, 7.37, 9.35], [2.83, 9.81, 0.52], [5.33, 9.98, 1.35], [9.39, 8.34, 1.95], [9.26, 1.07, 4.66], [0.89, 1.46, 1.27], [2.83, 1.96, 7.26], [5.51, 9.01, 4.2], [0.09, 11.39, 5.51], [4.07, 0.65, 10.61], [3.61, 4.83, 2.04], [6.84, 0.8, 9.65], [6.05, 6.2, 2.04], [11.24, 10.3, 0.4], [2.58, 3.06, 11.12], [10.92, 8.46, 9.98], [1.32, 0.47, 10.22], [5.14, 1.46, 6.05], [11.35, 6.33, 4.46], [0.5, 5.64, 6.92], [0.23, 2.91, 6.01]]}}, "density": {"method": "The volume that VASP's r²SCAN+rVV10 gave after the learned potential's quench.", "known_error": "It was 4% from the measured density (root mean square) in 45 oxide glasses and dense films.", "g_per_cm3": 5.56}, "thermal_conductivity": {"method": "Calculated by the harmonic theory of Allen and Feldman, in r²SCAN+rVV10 without spin, by our plane-wave PAW DFT code. That relaxed the cell's atoms again at its volume, to 0.003 eV/Å, and found its force constants by perturbation theory, at 500 eV and Γ. They were interpolated to 4×4×4 wavevectors, with the long-ranged forces of the Born charges. A mode's diffusivity sums its couplings to the others by the heat flux, and we gave that sum's delta function a Gaussian's standard deviation of 0.95 meV, which is four spacings of the lower half of the modes. The modes have Bose–Einstein statistics, and the structure is frozen at every temperature. Anharmonicity, the long free paths of sound waves, any electrons' heat and a film's interfaces are left out.", "known_error": "It usually reads low, and it failed its check on films. For about 55 bulk oxide glasses at room temperature, it gave a median 0.8 of the measured value, and 0.65 to 1.1 for eight in ten. About a quarter of those were measured as diffusivities, which we multiplied by our own heat capacities. For 19 oxide and nitride films the median was 0.8 too, but that range was 0.5 to 1.6, and it predicted the changes between one laboratory's films no better than assuming none. In–Zn and In–Ga–Zn oxides read 0.45 to 0.75, and no oxide of Hf or Zr could be checked. Other temperatures are nearly unchecked, and the cold values can be much lower still, as Si₃N₄'s was at 100 K.", "at_300_k_w_per_m_k": 0.703, "along_x_y_and_z_at_300_k_w_per_m_k": [0.705, 0.72, 0.682], "by_temperature_w_per_m_k": {"100 K": 0.394, "150 K": 0.516, "200 K": 0.6, "250 K": 0.66, "300 K": 0.703, "400 K": 0.756, "500 K": 0.786, "600 K": 0.804}}, "dielectric_response": {"method": "Perturbation theory in r²SCAN+rVV10 by our DFT code, on a shifted 2×2×2 mesh, with the ions' part from the harmonic modes at Γ. One soft mode can dominate that part in a cell.", "known_error": "These weren't themselves checked against measurements. In 356 oxide cells both constants were a median 2% above those of a method in VASP, whose static constant erred by about 25% against measured oxides. That one was 1.6 to 1.8 times too high for five of nine films with much La or Zr, and only 0.4 to 0.6 of the four highest measured constants, those of Nb₂O₅, SrTa₂O₆, LaLuO₃ and a bismuth borate.", "electronic_dielectric_constant": 4.34, "static_dielectric_constant": 22.5, "mean_born_charges_e": {"La": 4.39, "Nb": 5.42, "O": -2.45}}, "run_times": ["r²SCAN+rVV10 relaxation, perturbation theory with a field and Allen–Feldman sums in our DFT code (102 atoms): 829 s on 16 vCPUs (AMD EPYC)."]}